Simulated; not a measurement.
{"formula": "Mg2FeNb2O8", "space_group": "C2/c", "property": "refractive index and optical absorption", "method": {"name": "r²SCAN+U by independent particles, moved to HSE06's gap, without excitons, local fields, phonons or spin–orbit coupling", "program": "dft", "known_error": "We have no test on magnets, and in our tests on 54 other crystals with direct gaps over 1.2 eV, it missed the refractive index measured below the gap by 3% on average."}, "notes": ["In a magnet one shift for all transitions is crude, and those within an ion's own shell, which colour many such crystals, are missing.", "The onsets share the error of HSE06's gap. In our tests on 44 magnetic insulators of 3d metals, HSE06 missed the measured gap, mostly an edge of absorption, by 0.7 eV on average, and was usually too wide.", "Coordinates of k are in the reciprocal axes of the conventional cell.", "The remaining notes are on the crystal's structure and ground state.", "In our tests on oxides, the gap in r²SCAN with a U missed measured ones by 0.5 eV on average, and was about as often too wide as too narrow.", "r²SCAN+U can choose the wrong magnetic order, or give one to a crystal that really has none."], "caution": "The crystal's structure or ground state is in some doubt; see the notes after the results.", "values": {"refractive_index_at_long_wavelengths": 2.11, "electronic_permittivity": 4.46, "refractive_index_at_589_nm": 2.18, "refractive_index_at_589_nm_by_polarisation": {"along b": 2.15, "at 34° from a": 2.18, "at 34° from c": 2.22}, "birefringence_at_long_wavelengths": 0.07, "birefringence_at_589_nm": 0.074, "abbe_number": null, "onset_of_direct_absorption_at_1_per_μm_eV": 2.94, "onset_above_band_gap_eV": 0.27, "onset_of_direct_absorption_at_10_per_μm_eV": 4.14, "direct_absorption_at_589_nm_per_μm": 0, "efficiency_of_an_ideal_solar_cell_0.5_μm_thick_by_direct_absorption_percent": 4.9}, "structure": {"cell": {"a": 19.059, "b": 5.988, "c": 5.116, "beta": 90.14}, "sites": [["Mg", "8f", 0.2295, 0.1396, 0.2526], ["Fe", "4e", 0, 0.1544, 0.25], ["Nb", "8f", 0.1165, 0.3305, 0.7594], ["O", "8f", 0.0599, 0.1263, 0.9198], ["O", "8f", 0.0722, 0.3931, 0.4249], ["O", "8f", 0.1883, 0.3958, 0.0443], ["O", "8f", 0.1908, 0.1455, 0.616]], "relaxed_in": "r²SCAN+U (U = 2.5 eV on Fe)", "starting_structure": "a calculated one from the Materials Project"}, "ground_state": {"method": "r²SCAN+U", "program": "dft", "energy_above_hull_meV_per_atom": 10, "magnetic_order": "ferromagnetic", "kind_of_order_is_decided_in_this_method": false}, "notes_on_the_results": {"notes": ["Every transition is moved up by 0.54 eV, which makes the least direct gap 2.75 eV, as in HSE06. The band gap in HSE06 is 2.67 eV, and without phonons nothing is absorbed between the two.", "The transition across r²SCAN+U's least direct gap, at a point near k = (0.37, 0.02, 0.41), is weak: its Kane energy 2|p|²/m is 0.01 eV, as a mean over polarisations. That is summed over the 2 transitions within about 0.03 eV of the lowest. The first transition at that point whose mean Kane energy is 1 eV or more lies 2.48 eV higher.", "Some polarisation reaches 1 per μm at 2.88 eV, and at 3.09 eV all of them do, a spread of 0.21 eV. The first polarisation lies at 22° from c and the last at 22° from a, 90° apart.", "Up to 10 eV, the mean ε₂, smoothed by 0.1 eV, has peaks of 5.4 at 6.3 eV and 5.1 at 9.0 eV.", "The mean index rises by 0.0621 from 656 to 486 nm, for an Abbe number of 19.1, which doesn't count, since the crystal absorbs at or near those wavelengths.", "Sunlight (AM1.5G) offers 4.3 mA/cm² above the band gap of 2.67 eV, of which a film 500 nm thick on a mirror, with no reflection at its front, absorbs 2.3 by direct transitions. With only the radiative loss of a perfect absorber with that gap, a film's efficiency would be 4.9%.", "The remaining notes are on the crystal's structure and ground state.", "The lowest calculated mixture of competing phases rests on the fitted energy of Fe, with which that metal's compounds are usually off by 0.1 eV for each of its atoms, and seldom by over 0.3. Alloys and other metal-rich compounds of Fe are left out in r²SCAN+U, and one of them might lower the mixture.", "The magnetic order is undecided, since the lowest states are too close to rank with confidence."]}, "run_times": {"this_property": ["HSE06 single point with band energies (26 atoms, 24 k-points, bands at 4 k-points, spin-polarised): 83 s on 16 vCPUs (AMD EPYC).", "r²SCAN+U single point with independent-particle optics (26 atoms, 128 k-points, 32-point k-mesh for the optics, 212 bands, k·p interpolation between the k-points, spin-polarised): 56 s on 16 vCPUs (AMD EPYC).", "r²SCAN+U single point with independent-particle optics (26 atoms, 128 k-points, 1 k-point for the optics, 66 empty bands, spin-polarised): 76 s on 16 vCPUs (AMD EPYC).", "Together these used 57 vCPU-minutes."]}}